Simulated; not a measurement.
{"formula": "NiMnTe4", "space_group": "P2/m", "property": "plasma frequency and Fermi velocity", "method": {"name": "r²SCAN+rVV10", "program": "The DFT code and BoltzTraP2 26.3.1", "known_error": "In our tests on 28 metals, its plasma frequencies missed the measured ones by 13% in the median and were mostly too high, most of all in the magnets Fe and FeSn, at 1.7 and 2.6 times the measured."}, "notes": ["BoltzTraP2 interpolated the bands from 7769 irreducible k-points. The sums over the Fermi surface are at 300 K, without spin–orbit coupling. The plasma frequency is Drude's, unscreened. All electrons are taken to have one mean free path λ, which isn't calculated. Correlations that make electrons heavier are left out.", "These are the figures of the magnetic order that is given, and can change much with that order.", "The remaining notes are on the crystal's structure and ground state.", "r²SCAN+rVV10 can give a metal moments that are too large, or that the real one lacks, and can choose the wrong order."], "values": {"plasma_frequency_eV": 4.11, "rms_fermi_velocity_1e5_m_per_s": 6.22, "resistivity_times_mean_free_path_1e-16_ohm_m2": 19.2, "lowest_plasma_frequency_eV": 3.91, "highest_plasma_frequency_eV": 4.34, "resistivity_times_mean_free_path_along_best_axis_1e-16_ohm_m2": 17.2, "resistivity_times_mean_free_path_along_worst_axis_1e-16_ohm_m2": 20.6, "spin_polarisation_of_current_percent": 57}, "structure": {"cell": {"a": 5.582, "b": 3.889, "c": 6.769, "beta": 90.87}, "sites": [["Ni", "1a", 0, 0, 0], ["Mn", "1f", 0, 0.5, 0.5], ["Te", "2m", 0.2624, 0, 0.3278], ["Te", "2n", 0.2391, 0.5, 0.8493]], "relaxed_in": "r²SCAN+rVV10", "starting_structure": "a calculated one from the Alexandria database"}, "ground_state": {"method": "r²SCAN+rVV10", "program": "dft", "energy_above_hull_meV_per_atom": 35, "magnetic_order": "ferromagnetic"}, "notes_on_the_results": {"notes": ["The plasma frequency is 4.34 eV at 6° from [101], 4.07 along b and 3.91 at 17° from [10−1], with a root mean square of 4.11.", "The resistivity times λ is 17.2 × 10⁻¹⁶ Ω m² at 6° from [101], 20.3 along b and 20.6 at 17° from [10−1], with a harmonic mean of 19.2.", "The mean plasma frequency is 3.65 eV for the majority spin and 1.90 eV for the minority spin, which add in squares. In these sums the two spins have 0.31 and 0.10 states per eV and atom, with root-mean-square velocities of 6.39 and 5.70 × 10⁵ m/s. With one relaxation time, the current's spin polarisation is 57%, in favour of the majority spin."]}, "run_times": {"this_property": ["r²SCAN+rVV10 single point with band energies, 21 runs (6 atoms, 672 k-points, spin-polarised): from 19 s (bands at 140 k-points) to 40 s (bands at 863 k-points) on 16 vCPUs (AMD EPYC), summing to 11 min.", "BoltzTraP2, band interpolation and Boltzmann transport, 4 runs (6 atoms, 12 bands): from 7 s (140 irreducible k-points) to 44 s (2,775 irreducible k-points) on 4 vCPUs (AMD EPYC), summing to 73 s.", "BoltzTraP2, band interpolation and Boltzmann transport (6 atoms, 12 bands, 7,769 irreducible k-points): 4.5 min on 32 vCPUs (AMD EPYC).", "Together these used 5.4 vCPU-hours."]}}